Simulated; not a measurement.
{"material": "amorphous Zr₀.₇Si₀.₃O₂ on GaN", "family": "amorphous insulators on GaN and silicon carbide", "design": {"channel": "GaN", "host": "Zr", "guest": "Si", "share": 0.3, "nitrogen": 0}, "what": "one periodic stack of amorphous Zr₀.₇Si₀.₃O₂ and GaN(0001), with two interfaces", "formula": "Ga120Zr26H18N120O83Si11", "method": "Quenched from the melt with the learned potential PET-MAD, and partly relaxed in r²SCAN with the channel's inner planes held. The barriers use this stack's line-up, HSE06 edges for the channel, and dielectric-dependent PBE0 edges for the vibrating glass. The channel is two mirrored halves, whose backs are capped with hydrogen and face each other across a gap.", "check_against_measurements": {"summary": "Barriers for holes were compared with 18 photoemission values from three groups, mostly of simple oxides on GaN. A change of insulator within one group's values was 0.63 eV off, against 1.03 eV for predicting no change, but among the metal oxides alone it was hardly better than predicting no change. Barriers for electrons failed the same check (1.6 eV off, no better than no change), and oxynitrides, the interface's own dipole and the other properties are unchecked.", "properties": {"barrier for holes": {"bar": "missed, with an error in a change of 0.63 eV, where 0.5 was allowed and predicting no change gives 1.03", "least_change_taken_as_resolved": "0.65 eV"}}, "failed": {"barrier for electrons": "an error in a change of 1.63 eV, against a bar of 0.50 and 1.60 for predicting no change"}}, "known_limit": "Against 12 measured cases on GaN and SiC, ten of this method's conduction edges were within about 0.8 eV, as often high as low. MgO's was about 3 eV too low, and that of an oxide of Al and Ti 1.5 eV too high. So a change in the barrier for electrons between insulators was no better than predicting none.", "caveats": ["By our own rule, a cell is partly crystallised if its cations' strongest Bragg peak is over half a perfect crystal's. Glassy ones have 0.15 to 0.4 of it, and some lie between.", "The hybrid's gaps of these glasses can miss those of real films by about 2 eV either way. Silica's is 9.9 eV against a measured 8.9 (Afanas'ev and Stesmans, 2000), and MgO's barriers on GaN are 2.3 eV for holes and 0.1 for electrons, against a measured 1.2 and 2.8 (Supardan and colleagues, 2019)."], "against_photoemission": "This very pair wasn't compared. In the check's ZrO₂ on GaN, the insulator's conduction edge over the channel's valence edge is 0.32 eV below one group's measured value, and the barrier for holes is 0.75 eV above one group's measured value. This design may miss by another amount.", "quench_ps": 13.8, "partly_crystallised": false, "strongest_bragg_peak_of_the_cations": 0.414, "barriers_ev": {"electrons": 2.022, "holes": 1.049}, "r2scan_gap_at_one_k_point_ev": 2.414, "largest_force_left_ev_angstrom": 0.83, "structure_from_learned_potential": {"lattice_angstrom": [[9.567, 5.524, 0.0], [-9.567, 5.524, 0.0], [0.0, 0.0, 45.23]], "sites_fractional": [["Ga", 0.0079, 0.5059, 0.6195], ["Ga", 0.1735, 0.8435, 0.6222], ["Ga", 0.0001, 0.004, 0.6185], ["Ga", 0.1661, 0.336, 0.6194], ["Ga", 0.3404, 0.671, 0.6189], ["Ga", 0.3367, 0.1718, 0.6191], ["Ga", 0.4991, 0.499, 0.6223], ["Ga", 0.6713, 0.836, 0.6176], ["Ga", 0.5038, 0.9994, 0.6207], ["Ga", 0.679, 0.3398, 0.6198], ["Ga", 0.8361, 0.6675, 0.6204], ["Ga", 0.8387, 0.1699, 0.6217], ["N", 0.1738, 0.676, 0.6075], ["N", 0.3397, 0.0054, 0.6065], ["N", 0.1692, 0.1703, 0.6056], ["N", 0.335, 0.5013, 0.6061], ["N", 0.503, 0.8352, 0.6043], ["N", 0.5079, 0.3366, 0.6071], ["N", 0.667, 0.6641, 0.6067], ["N", 0.835, 0.0057, 0.6049], ["N", 0.6703, 0.1676, 0.6073], ["N", 0.8419, 0.5071, 0.605], ["N", 0.0036, 0.8365, 0.6068], ["N", 0.0006, 0.3354, 0.6052], ["Ga", 0.1676, 0.6683, 0.5634], ["Ga", 0.3342, 0.0003, 0.5632], ["Ga", 0.1669, 0.1673, 0.5626], ["Ga", 0.3338, 0.5, 0.563], ["Ga", 0.5002, 0.8338, 0.5621], ["Ga", 0.5015, 0.3342, 0.5634], ["Ga", 0.6664, 0.6655, 0.5632], ["Ga", 0.8335, 0.0015, 0.5623], ["Ga", 0.6673, 0.1664, 0.5636], ["Ga", 0.8345, 0.5012, 0.5625], ["Ga", 0.0006, 0.8333, 0.5633], ["Ga", 0.9995, 0.333, 0.5627], ["N", 0.0, 0.5, 0.5488], ["N", 0.1667, 0.8333, 0.5488], ["N", 0.0, 0.0, 0.5488], ["N", 0.1667, 0.3333, 0.5488], ["N", 0.3333, 0.6667, 0.5488], ["N", 0.3333, 0.1667, 0.5488], ["N", 0.5, 0.5, 0.5488], ["N", 0.6667, 0.8333, 0.5488], ["N", 0.5, 0.0, 0.5488], ["N", 0.6667, 0.3333, 0.5488], ["N", 0.8333, 0.6667, 0.5488], ["N", 0.8333, 0.1667, 0.5488], ["Ga", 0.0, 0.5, 0.5055], ["Ga", 0.1667, 0.8333, 0.5055], ["Ga", 0.0, 0.0, 0.5055], ["Ga", 0.1667, 0.3333, 0.5055], ["Ga", 0.3333, 0.6667, 0.5055], ["Ga", 0.3333, 0.1667, 0.5055], ["Ga", 0.5, 0.5, 0.5055], ["Ga", 0.6667, 0.8333, 0.5055], ["Ga", 0.5, 0.0, 0.5055], ["Ga", 0.6667, 0.3333, 0.5055], ["Ga", 0.8333, 0.6667, 0.5055], ["Ga", 0.8333, 0.1667, 0.5055], ["N", 0.1667, 0.6667, 0.4913], ["N", 0.3333, 1.0, 0.4913], ["N", 0.1667, 0.1667, 0.4913], ["N", 0.3333, 0.5, 0.4913], ["N", 0.5, 0.8333, 0.4913], ["N", 0.5, 0.3333, 0.4913], ["N", 0.6667, 0.6667, 0.4913], ["N", 0.8333, 1.0, 0.4913], ["N", 0.6667, 0.1667, 0.4913], ["N", 0.8333, 0.5, 0.4913], ["N", 0.0, 0.8333, 0.4913], ["N", 1.0, 0.3333, 0.4913], ["Ga", 0.1667, 0.6667, 0.4481], ["Ga", 0.3333, 1.0, 0.4481], ["Ga", 0.1667, 0.1667, 0.4481], ["Ga", 0.3333, 0.5, 0.4481], ["Ga", 0.5, 0.8333, 0.4481], ["Ga", 0.5, 0.3333, 0.4481], ["Ga", 0.6667, 0.6667, 0.4481], ["Ga", 0.8333, 1.0, 0.4481], ["Ga", 0.6667, 0.1667, 0.4481], ["Ga", 0.8333, 0.5, 0.4481], ["Ga", 0.0, 0.8333, 0.4481], ["Ga", 1.0, 0.3333, 0.4481], ["N", 0.0, 0.5, 0.4339], ["N", 0.1667, 0.8333, 0.4339], ["N", 0.0, 0.0, 0.4339], ["N", 0.1667, 0.3333, 0.4339], ["N", 0.3333, 0.6667, 0.4339], ["N", 0.3333, 0.1667, 0.4339], ["N", 0.5, 0.5, 0.4339], ["N", 0.6667, 0.8333, 0.4339], ["N", 0.5, 0.0, 0.4339], ["N", 0.6667, 0.3333, 0.4339], ["N", 0.8333, 0.6667, 0.4339], ["N", 0.8333, 0.1667, 0.4339], ["Ga", 0.0, 0.5, 0.3906], ["Ga", 0.1667, 0.8333, 0.3906], ["Ga", 0.0, 0.0, 0.3906], ["Ga", 0.1667, 0.3333, 0.3906], ["Ga", 0.3333, 0.6667, 0.3906], ["Ga", 0.3333, 0.1667, 0.3906], ["Ga", 0.5, 0.5, 0.3906], ["Ga", 0.6667, 0.8333, 0.3906], ["Ga", 0.5, 0.0, 0.3906], ["Ga", 0.6667, 0.3333, 0.3906], ["Ga", 0.8333, 0.6667, 0.3906], ["Ga", 0.8333, 0.1667, 0.3906], ["N", 0.1667, 0.6667, 0.3765], ["N", 0.3333, 1.0, 0.3765], ["N", 0.1667, 0.1667, 0.3765], ["N", 0.3333, 0.5, 0.3765], ["N", 0.5, 0.8333, 0.3765], ["N", 0.5, 0.3333, 0.3765], ["N", 0.6667, 0.6667, 0.3765], ["N", 0.8333, 1.0, 0.3765], ["N", 0.6667, 0.1667, 0.3765], ["N", 0.8333, 0.5, 0.3765], ["N", 0.0, 0.8333, 0.3765], ["N", 1.0, 0.3333, 0.3765], ["H", 0.3333, 1.0, 0.3539], ["H", 0.1667, 0.1667, 0.3539], ["H", 0.3333, 0.5, 0.3539], ["H", 0.5, 0.8333, 0.3539], ["H", 0.6667, 0.6667, 0.3539], ["H", 0.6667, 0.1667, 0.3539], ["H", 0.8333, 0.5, 0.3539], ["H", 0.0, 0.8333, 0.3539], ["H", 1.0, 0.3333, 0.3539], ["Ga", 0.9992, 0.4991, 0.9979], ["Ga", 0.1633, 0.8286, 0.9973], ["Ga", 0.9945, 0.9945, 0.9939], ["Ga", 0.164, 0.3294, 0.0064], ["Ga", 0.3307, 0.6666, 0.0031], ["Ga", 0.3316, 0.1594, 0.9971], ["Ga", 0.4898, 0.491, 0.9996], ["Ga", 0.6687, 0.8295, 0.9995], ["Ga", 0.4975, 0.9968, 0.0015], ["Ga", 0.6633, 0.3266, 0.0016], ["Ga", 0.8259, 0.6619, 0.0047], ["Ga", 0.8273, 0.1601, 0.9997], ["N", 0.1607, 0.6646, 0.0146], ["N", 0.3268, 0.9929, 0.0139], ["N", 0.1626, 0.1602, 0.0121], ["N", 0.329, 0.4968, 0.0156], ["N", 0.5034, 0.8314, 0.0144], ["N", 0.495, 0.3266, 0.0134], ["N", 0.6566, 0.6551, 0.0148], ["N", 0.836, 0.9984, 0.0134], ["N", 0.6655, 0.1639, 0.0162], ["N", 0.8304, 0.4964, 0.0138], ["N", 0.9951, 0.8304, 0.0123], ["N", 0.9963, 0.3307, 0.0131], ["Ga", 0.1652, 0.6671, 0.0573], ["Ga", 0.3323, 0.9989, 0.0568], ["Ga", 0.166, 0.1634, 0.0568], ["Ga", 0.3341, 0.5006, 0.0586], ["Ga", 0.5016, 0.8341, 0.0575], ["Ga", 0.4989, 0.3319, 0.0568], ["Ga", 0.6645, 0.6653, 0.058], ["Ga", 0.8347, 0.0, 0.0564], ["Ga", 0.6666, 0.1661, 0.0582], ["Ga", 0.8332, 0.4989, 0.0576], ["Ga", 0.001, 0.8347, 0.0566], ["Ga", 0.9979, 0.3331, 0.0575], ["N", 0.0, 0.5, 0.0716], ["N", 0.1667, 0.8333, 0.0716], ["N", 0.0, 0.0, 0.0716], ["N", 0.1667, 0.3333, 0.0716], ["N", 0.3333, 0.6667, 0.0716], ["N", 0.3333, 0.1667, 0.0716], ["N", 0.5, 0.5, 0.0716], ["N", 0.6667, 0.8333, 0.0716], ["N", 0.5, 0.0, 0.0716], ["N", 0.6667, 0.3333, 0.0716], ["N", 0.8333, 0.6667, 0.0716], ["N", 0.8333, 0.1667, 0.0716], ["Ga", 0.0, 0.5, 0.1148], ["Ga", 0.1667, 0.8333, 0.1148], ["Ga", 0.0, 0.0, 0.1148], ["Ga", 0.1667, 0.3333, 0.1148], ["Ga", 0.3333, 0.6667, 0.1148], ["Ga", 0.3333, 0.1667, 0.1148], ["Ga", 0.5, 0.5, 0.1148], ["Ga", 0.6667, 0.8333, 0.1148], ["Ga", 0.5, 0.0, 0.1148], ["Ga", 0.6667, 0.3333, 0.1148], ["Ga", 0.8333, 0.6667, 0.1148], ["Ga", 0.8333, 0.1667, 0.1148], ["N", 0.1667, 0.6667, 0.129], ["N", 0.3333, 1.0, 0.129], ["N", 0.1667, 0.1667, 0.129], ["N", 0.3333, 0.5, 0.129], ["N", 0.5, 0.8333, 0.129], ["N", 0.5, 0.3333, 0.129], ["N", 0.6667, 0.6667, 0.129], ["N", 0.8333, 1.0, 0.129], ["N", 0.6667, 0.1667, 0.129], ["N", 0.8333, 0.5, 0.129], ["N", 0.0, 0.8333, 0.129], ["N", 1.0, 0.3333, 0.129], ["Ga", 0.1667, 0.6667, 0.1723], ["Ga", 0.3333, 1.0, 0.1723], ["Ga", 0.1667, 0.1667, 0.1723], ["Ga", 0.3333, 0.5, 0.1723], ["Ga", 0.5, 0.8333, 0.1723], ["Ga", 0.5, 0.3333, 0.1723], ["Ga", 0.6667, 0.6667, 0.1723], ["Ga", 0.8333, 1.0, 0.1723], ["Ga", 0.6667, 0.1667, 0.1723], ["Ga", 0.8333, 0.5, 0.1723], ["Ga", 0.0, 0.8333, 0.1723], ["Ga", 1.0, 0.3333, 0.1723], ["N", 0.0, 0.5, 0.1864], ["N", 0.1667, 0.8333, 0.1864], ["N", 0.0, 0.0, 0.1864], ["N", 0.1667, 0.3333, 0.1864], ["N", 0.3333, 0.6667, 0.1864], ["N", 0.3333, 0.1667, 0.1864], ["N", 0.5, 0.5, 0.1864], ["N", 0.6667, 0.8333, 0.1864], ["N", 0.5, 0.0, 0.1864], ["N", 0.6667, 0.3333, 0.1864], ["N", 0.8333, 0.6667, 0.1864], ["N", 0.8333, 0.1667, 0.1864], ["Ga", 0.0, 0.5, 0.2297], ["Ga", 0.1667, 0.8333, 0.2297], ["Ga", 0.0, 0.0, 0.2297], ["Ga", 0.1667, 0.3333, 0.2297], ["Ga", 0.3333, 0.6667, 0.2297], ["Ga", 0.3333, 0.1667, 0.2297], ["Ga", 0.5, 0.5, 0.2297], ["Ga", 0.6667, 0.8333, 0.2297], ["Ga", 0.5, 0.0, 0.2297], ["Ga", 0.6667, 0.3333, 0.2297], ["Ga", 0.8333, 0.6667, 0.2297], ["Ga", 0.8333, 0.1667, 0.2297], ["N", 0.1667, 0.6667, 0.2438], ["N", 0.3333, 1.0, 0.2438], ["N", 0.1667, 0.1667, 0.2438], ["N", 0.3333, 0.5, 0.2438], ["N", 0.5, 0.8333, 0.2438], ["N", 0.5, 0.3333, 0.2438], ["N", 0.6667, 0.6667, 0.2438], ["N", 0.8333, 1.0, 0.2438], ["N", 0.6667, 0.1667, 0.2438], ["N", 0.8333, 0.5, 0.2438], ["N", 0.0, 0.8333, 0.2438], ["N", 1.0, 0.3333, 0.2438], ["H", 0.3333, 1.0, 0.2664], ["H", 0.1667, 0.1667, 0.2664], ["H", 0.3333, 0.5, 0.2664], ["H", 0.5, 0.8333, 0.2664], ["H", 0.6667, 0.6667, 0.2664], ["H", 0.6667, 0.1667, 0.2664], ["H", 0.8333, 0.5, 0.2664], ["H", 0.0, 0.8333, 0.2664], ["H", 1.0, 0.3333, 0.2664], ["Zr", 0.2136, 0.6707, 0.7589], ["Zr", 0.6788, 0.7003, 0.8103], ["Si", 0.3821, 0.4443, 0.928], ["O", 0.7308, 0.4453, 0.8825], ["O", 0.0078, 0.6072, 0.8847], ["Si", 0.2478, 0.0263, 0.6818], ["O", 0.8801, 0.2813, 0.7932], ["O", 0.9901, 0.507, 0.9582], ["Si", 0.8767, 0.3585, 0.673], ["O", 0.7214, 0.805, 0.9634], ["O", 0.5372, 0.817, 0.7067], ["O", 0.5647, 0.5067, 0.7893], ["O", 0.9767, 0.1059, 0.8524], ["O", 0.1483, 0.8023, 0.7766], ["O", 0.0026, 0.538, 0.7603], ["O", 0.1405, 0.8229, 0.9563], ["O", 0.1171, 0.0181, 0.6998], ["O", 0.3795, 0.6822, 0.6605], ["O", 0.6676, 0.1311, 0.7387], ["O", 0.3909, 0.7931, 0.7945], ["O", 0.5138, 0.0249, 0.9621], ["Zr", 0.935, 0.6923, 0.7652], ["O", 0.0781, 0.0958, 0.757], ["O", 0.8467, 0.6509, 0.8046], ["O", 0.8395, 0.6696, 0.6615], ["O", 0.5086, 0.4512, 0.9077], ["O", 0.8721, 0.843, 0.7666], ["O", 0.7465, 0.3702, 0.6584], ["O", 0.8322, 0.8344, 0.8442], ["O", 0.9899, 0.267, 0.7216], ["O", 0.3158, 0.3428, 0.8549], ["Zr", 0.0425, 0.172, 0.6911], ["Zr", 0.327, 0.9515, 0.8002], ["O", 0.1362, 0.291, 0.8053], ["Zr", 0.8645, 0.2882, 0.748], ["O", 0.3143, 0.6604, 0.9642], ["Zr", 0.6441, 0.3843, 0.9206], ["Zr", 0.218, 0.192, 0.7869], ["O", 0.3157, 0.1675, 0.6603], ["Zr", 0.5095, 0.3889, 0.8626], ["O", 0.3128, 0.9519, 0.8974], ["Zr", 0.9113, 0.8454, 0.6896], ["O", 0.1884, 0.8852, 0.6626], ["O", 0.1516, 0.3389, 0.66], ["Si", 0.617, 0.8463, 0.9009], ["O", 0.6636, 0.5668, 0.8451], ["Si", 0.5971, 0.4289, 0.7639], ["O", 0.7376, 0.5422, 0.7455], ["O", 0.7955, 0.1483, 0.96], ["O", 0.2409, 0.6415, 0.8418], ["Si", 0.3548, 0.697, 0.9309], ["O", 0.2312, 0.3095, 0.9204], ["O", 0.5327, 0.241, 0.8394], ["Si", 0.3493, 0.6571, 0.8157], ["Si", 0.9118, 0.9924, 0.7521], ["Si", 0.6572, 0.1477, 0.9487], ["O", 0.6677, 0.3002, 0.9608], ["Zr", 0.2107, 0.7673, 0.8715], ["O", 0.7104, 0.7049, 0.7065], ["Zr", 0.0413, 0.9569, 0.8522], ["O", 0.4053, 0.9255, 0.7515], ["O", 0.0643, 0.3728, 0.8615], ["O", 0.8024, 0.6003, 0.9372], ["O", 0.784, 0.97, 0.8995], ["O", 0.6485, 0.7187, 0.9028], ["Si", 0.5778, 0.7052, 0.7221], ["Zr", 0.1849, 0.004, 0.928], ["Zr", 0.8224, 0.8032, 0.9284], ["O", 0.3658, 0.5716, 0.9152], ["O", 0.0061, 0.9798, 0.9532], ["Zr", 0.2743, 0.5063, 0.6903], ["O", 0.9664, 0.0066, 0.6581], ["O", 0.4608, 0.4589, 0.6618], ["O", 0.2281, 0.546, 0.7915], ["O", 0.8794, 0.447, 0.8302], ["O", 0.649, 0.1742, 0.9135], ["Zr", 0.699, 0.2594, 0.8158], ["O", 0.4763, 0.6376, 0.8241], ["O", 0.682, 0.8986, 0.81], ["O", 0.4491, 0.5488, 0.7144], ["O", 0.1678, 0.0379, 0.8163], ["O", 0.6499, 0.3182, 0.7734], ["O", 0.5003, 0.9606, 0.6606], ["O", 0.4414, 0.454, 0.9609], ["O", 0.4738, 0.2304, 0.8936], ["Zr", 0.5038, 0.0833, 0.8756], ["O", 0.8646, 0.4012, 0.7073], ["Zr", 0.054, 0.4072, 0.8203], ["O", 0.3116, 0.1332, 0.9575], ["Zr", 0.1476, 0.2655, 0.8788], ["O", 0.0192, 0.4922, 0.6601], ["O", 0.4497, 0.3282, 0.7459], ["Zr", 0.7636, 0.9921, 0.8508], ["O", 0.7053, 0.1412, 0.8492], ["O", 0.8194, 0.0582, 0.7635], ["O", 0.866, 0.209, 0.6638], ["O", 0.3584, 0.9411, 0.8434], ["O", 0.235, 0.3102, 0.708], ["Si", 0.5236, 0.8349, 0.6715], ["Zr", 0.0153, 0.6486, 0.9295], ["O", 0.5602, 0.886, 0.8711], ["Zr", 0.4222, 0.3293, 0.6962], ["O", 0.6611, 0.8409, 0.6575], ["Zr", 0.4892, 0.1367, 0.7438], ["O", 0.5874, 0.7516, 0.7565], ["O", 0.9549, 0.7211, 0.7167], ["O", 0.223, 0.6027, 0.7191], ["O", 0.6068, 0.3562, 0.7047], ["O", 0.3612, 0.1211, 0.7784], ["O", 0.0015, 0.8254, 0.9072], ["O", 0.0655, 0.7851, 0.8458], ["O", 0.3749, 0.0971, 0.7059], ["O", 0.5064, 0.8361, 0.9257], ["Zr", 0.7806, 0.535, 0.6994], ["O", 0.5592, 0.068, 0.7959], ["Zr", 0.8673, 0.5968, 0.8513], ["Zr", 0.6033, 0.9425, 0.7704], ["O", 0.8851, 0.9838, 0.7158], ["O", 0.1484, 0.0779, 0.887], ["O", 0.2266, 0.6975, 0.9135]]}, "structure_after_r2scan": {"lattice_angstrom": [[9.567, 5.524, 0.0], [-9.567, 5.524, 0.0], [0.0, 0.0, 45.23]], "sites_fractional": [["Ga", 0.0035, 0.5034, 0.6205], ["Ga", 0.1722, 0.8423, 0.6226], ["Ga", 0.9998, 0.0029, 0.6195], ["Ga", 0.1652, 0.3363, 0.6203], ["Ga", 0.339, 0.6706, 0.6189], ["Ga", 0.3357, 0.1705, 0.6193], ["Ga", 0.4949, 0.4977, 0.6228], ["Ga", 0.67, 0.8342, 0.6177], ["Ga", 0.5037, 0.9989, 0.6206], ["Ga", 0.6758, 0.3355, 0.6192], ["Ga", 0.8358, 0.6671, 0.621], ["Ga", 0.8372, 0.167, 0.6214], ["N", 0.1707, 0.6736, 0.6081], ["N", 0.3384, 0.0039, 0.6067], ["N", 0.1684, 0.1702, 0.6062], ["N", 0.3326, 0.5012, 0.6059], ["N", 0.5021, 0.8344, 0.6043], ["N", 0.5061, 0.3361, 0.6074], ["N", 0.6659, 0.6623, 0.6072], ["N", 0.8352, 0.0036, 0.6052], ["N", 0.6695, 0.1646, 0.6065], ["N", 0.8393, 0.5057, 0.6054], ["N", 0.0031, 0.836, 0.6071], ["N", 0.9992, 0.3349, 0.6056], ["Ga", 0.1669, 0.6679, 0.5637], ["Ga", 0.3341, 0.0001, 0.5634], ["Ga", 0.1666, 0.1674, 0.563], ["Ga", 0.3333, 0.4999, 0.563], ["Ga", 0.5, 0.8337, 0.5621], ["Ga", 0.5013, 0.3344, 0.5635], ["Ga", 0.6662, 0.665, 0.5635], ["Ga", 0.8337, 0.0014, 0.5625], ["Ga", 0.6672, 0.1658, 0.5633], ["Ga", 0.8346, 0.5014, 0.5628], ["Ga", 0.0004, 0.8334, 0.5635], ["Ga", 0.9996, 0.3333, 0.563], ["N", 0.0, 0.5, 0.5488], ["N", 0.1667, 0.8333, 0.5488], ["N", 0.0, 0.0, 0.5488], ["N", 0.1667, 0.3333, 0.5488], ["N", 0.3333, 0.6667, 0.5488], ["N", 0.3333, 0.1667, 0.5488], ["N", 0.5, 0.5, 0.5488], ["N", 0.6667, 0.8333, 0.5488], ["N", 0.5, 0.0, 0.5488], ["N", 0.6667, 0.3333, 0.5488], ["N", 0.8333, 0.6667, 0.5488], ["N", 0.8333, 0.1667, 0.5488], ["Ga", 0.0, 0.5, 0.5055], ["Ga", 0.1667, 0.8333, 0.5055], ["Ga", 0.0, 0.0, 0.5055], ["Ga", 0.1667, 0.3333, 0.5055], ["Ga", 0.3333, 0.6667, 0.5055], ["Ga", 0.3333, 0.1667, 0.5055], ["Ga", 0.5, 0.5, 0.5055], ["Ga", 0.6667, 0.8333, 0.5055], ["Ga", 0.5, 0.0, 0.5055], ["Ga", 0.6667, 0.3333, 0.5055], ["Ga", 0.8333, 0.6667, 0.5055], ["Ga", 0.8333, 0.1667, 0.5055], ["N", 0.1667, 0.6667, 0.4913], ["N", 0.3333, 1.0, 0.4913], ["N", 0.1667, 0.1667, 0.4913], ["N", 0.3333, 0.5, 0.4913], ["N", 0.5, 0.8333, 0.4913], ["N", 0.5, 0.3333, 0.4913], ["N", 0.6667, 0.6667, 0.4913], ["N", 0.8333, 1.0, 0.4913], ["N", 0.6667, 0.1667, 0.4913], ["N", 0.8333, 0.5, 0.4913], ["N", 0.0, 0.8333, 0.4913], ["N", 1.0, 0.3333, 0.4913], ["Ga", 0.1667, 0.6667, 0.4481], ["Ga", 0.3333, 1.0, 0.4481], ["Ga", 0.1667, 0.1667, 0.4481], ["Ga", 0.3333, 0.5, 0.4481], ["Ga", 0.5, 0.8333, 0.4481], ["Ga", 0.5, 0.3333, 0.4481], ["Ga", 0.6667, 0.6667, 0.4481], ["Ga", 0.8333, 1.0, 0.4481], ["Ga", 0.6667, 0.1667, 0.4481], ["Ga", 0.8333, 0.5, 0.4481], ["Ga", 0.0, 0.8333, 0.4481], ["Ga", 1.0, 0.3333, 0.4481], ["N", 0.0, 0.5, 0.4339], ["N", 0.1667, 0.8333, 0.4339], ["N", 0.0, 0.0, 0.4339], ["N", 0.1667, 0.3333, 0.4339], ["N", 0.3333, 0.6667, 0.4339], ["N", 0.3333, 0.1667, 0.4339], ["N", 0.5, 0.5, 0.4339], ["N", 0.6667, 0.8333, 0.4339], ["N", 0.5, 0.0, 0.4339], ["N", 0.6667, 0.3333, 0.4339], ["N", 0.8333, 0.6667, 0.4339], ["N", 0.8333, 0.1667, 0.4339], ["Ga", 0.0, 0.5, 0.3906], ["Ga", 0.1667, 0.8333, 0.3906], ["Ga", 0.0, 0.0, 0.3906], ["Ga", 0.1667, 0.3333, 0.3906], ["Ga", 0.3333, 0.6667, 0.3906], ["Ga", 0.3333, 0.1667, 0.3906], ["Ga", 0.5, 0.5, 0.3906], ["Ga", 0.6667, 0.8333, 0.3906], ["Ga", 0.5, 0.0, 0.3906], ["Ga", 0.6667, 0.3333, 0.3906], ["Ga", 0.8333, 0.6667, 0.3906], ["Ga", 0.8333, 0.1667, 0.3906], ["N", 0.1667, 0.6667, 0.3765], ["N", 0.3333, 1.0, 0.3765], ["N", 0.1667, 0.1667, 0.3765], ["N", 0.3333, 0.5, 0.3765], ["N", 0.5, 0.8333, 0.3765], ["N", 0.5, 0.3333, 0.3765], ["N", 0.6667, 0.6667, 0.3765], ["N", 0.8333, 1.0, 0.3765], ["N", 0.6667, 0.1667, 0.3765], ["N", 0.8333, 0.5, 0.3765], ["N", 0.0, 0.8333, 0.3765], ["N", 1.0, 0.3333, 0.3765], ["H", 0.3333, 1.0, 0.3539], ["H", 0.1667, 0.1667, 0.3539], ["H", 0.3333, 0.5, 0.3539], ["H", 0.5, 0.8333, 0.3539], ["H", 0.6667, 0.6667, 0.3539], ["H", 0.6667, 0.1667, 0.3539], ["H", 0.8333, 0.5, 0.3539], ["H", 0.0, 0.8333, 0.3539], ["H", 1.0, 0.3333, 0.3539], ["Ga", 0.9989, 0.4993, 0.9988], ["Ga", 0.1623, 0.829, 0.9979], ["Ga", 0.9958, 0.9945, 0.9959], ["Ga", 0.1659, 0.331, 0.006], ["Ga", 0.3318, 0.6683, 0.0037], ["Ga", 0.3334, 0.1618, 0.997], ["Ga", 0.491, 0.4934, 0.9996], ["Ga", 0.6676, 0.8315, 0.0008], ["Ga", 0.4985, 0.9969, 0.0019], ["Ga", 0.6653, 0.3282, 0.0023], ["Ga", 0.8269, 0.6584, 0.996], ["Ga", 0.8291, 0.1616, 0.9998], ["N", 0.1616, 0.6655, 0.0148], ["N", 0.328, 0.9946, 0.0136], ["N", 0.1653, 0.1622, 0.0124], ["N", 0.3301, 0.4986, 0.0157], ["N", 0.5028, 0.8327, 0.0155], ["N", 0.496, 0.3284, 0.0134], ["N", 0.6618, 0.6571, 0.013], ["N", 0.8372, 0.0008, 0.014], ["N", 0.6665, 0.1645, 0.0163], ["N", 0.8311, 0.4983, 0.0135], ["N", 0.9931, 0.8274, 0.012], ["N", 0.9979, 0.3313, 0.0133], ["Ga", 0.165, 0.6673, 0.0574], ["Ga", 0.3319, 0.9988, 0.0567], ["Ga", 0.1661, 0.1635, 0.0569], ["Ga", 0.3343, 0.5008, 0.0586], ["Ga", 0.5016, 0.8342, 0.058], ["Ga", 0.499, 0.3322, 0.0569], ["Ga", 0.667, 0.665, 0.0565], ["Ga", 0.8349, 0.0005, 0.0568], ["Ga", 0.6668, 0.1663, 0.0582], ["Ga", 0.8333, 0.5011, 0.0568], ["Ga", 0.9983, 0.8319, 0.0557], ["Ga", 0.9982, 0.3333, 0.0575], ["N", 0.0, 0.5, 0.0716], ["N", 0.1667, 0.8333, 0.0716], ["N", 0.0, 0.0, 0.0716], ["N", 0.1667, 0.3333, 0.0716], ["N", 0.3333, 0.6667, 0.0716], ["N", 0.3333, 0.1667, 0.0716], ["N", 0.5, 0.5, 0.0716], ["N", 0.6667, 0.8333, 0.0716], ["N", 0.5, 0.0, 0.0716], ["N", 0.6667, 0.3333, 0.0716], ["N", 0.8333, 0.6667, 0.0716], ["N", 0.8333, 0.1667, 0.0716], ["Ga", 0.0, 0.5, 0.1148], ["Ga", 0.1667, 0.8333, 0.1148], ["Ga", 0.0, 0.0, 0.1148], ["Ga", 0.1667, 0.3333, 0.1148], ["Ga", 0.3333, 0.6667, 0.1148], ["Ga", 0.3333, 0.1667, 0.1148], ["Ga", 0.5, 0.5, 0.1148], ["Ga", 0.6667, 0.8333, 0.1148], ["Ga", 0.5, 0.0, 0.1148], ["Ga", 0.6667, 0.3333, 0.1148], ["Ga", 0.8333, 0.6667, 0.1148], ["Ga", 0.8333, 0.1667, 0.1148], ["N", 0.1667, 0.6667, 0.129], ["N", 0.3333, 1.0, 0.129], ["N", 0.1667, 0.1667, 0.129], ["N", 0.3333, 0.5, 0.129], ["N", 0.5, 0.8333, 0.129], ["N", 0.5, 0.3333, 0.129], ["N", 0.6667, 0.6667, 0.129], ["N", 0.8333, 1.0, 0.129], ["N", 0.6667, 0.1667, 0.129], ["N", 0.8333, 0.5, 0.129], ["N", 0.0, 0.8333, 0.129], ["N", 1.0, 0.3333, 0.129], ["Ga", 0.1667, 0.6667, 0.1723], ["Ga", 0.3333, 1.0, 0.1723], ["Ga", 0.1667, 0.1667, 0.1723], ["Ga", 0.3333, 0.5, 0.1723], ["Ga", 0.5, 0.8333, 0.1723], ["Ga", 0.5, 0.3333, 0.1723], ["Ga", 0.6667, 0.6667, 0.1723], ["Ga", 0.8333, 1.0, 0.1723], ["Ga", 0.6667, 0.1667, 0.1723], ["Ga", 0.8333, 0.5, 0.1723], ["Ga", 0.0, 0.8333, 0.1723], ["Ga", 1.0, 0.3333, 0.1723], ["N", 0.0, 0.5, 0.1864], ["N", 0.1667, 0.8333, 0.1864], ["N", 0.0, 0.0, 0.1864], ["N", 0.1667, 0.3333, 0.1864], ["N", 0.3333, 0.6667, 0.1864], ["N", 0.3333, 0.1667, 0.1864], ["N", 0.5, 0.5, 0.1864], ["N", 0.6667, 0.8333, 0.1864], ["N", 0.5, 0.0, 0.1864], ["N", 0.6667, 0.3333, 0.1864], ["N", 0.8333, 0.6667, 0.1864], ["N", 0.8333, 0.1667, 0.1864], ["Ga", 0.0, 0.5, 0.2297], ["Ga", 0.1667, 0.8333, 0.2297], ["Ga", 0.0, 0.0, 0.2297], ["Ga", 0.1667, 0.3333, 0.2297], ["Ga", 0.3333, 0.6667, 0.2297], ["Ga", 0.3333, 0.1667, 0.2297], ["Ga", 0.5, 0.5, 0.2297], ["Ga", 0.6667, 0.8333, 0.2297], ["Ga", 0.5, 0.0, 0.2297], ["Ga", 0.6667, 0.3333, 0.2297], ["Ga", 0.8333, 0.6667, 0.2297], ["Ga", 0.8333, 0.1667, 0.2297], ["N", 0.1667, 0.6667, 0.2438], ["N", 0.3333, 1.0, 0.2438], ["N", 0.1667, 0.1667, 0.2438], ["N", 0.3333, 0.5, 0.2438], ["N", 0.5, 0.8333, 0.2438], ["N", 0.5, 0.3333, 0.2438], ["N", 0.6667, 0.6667, 0.2438], ["N", 0.8333, 1.0, 0.2438], ["N", 0.6667, 0.1667, 0.2438], ["N", 0.8333, 0.5, 0.2438], ["N", 0.0, 0.8333, 0.2438], ["N", 1.0, 0.3333, 0.2438], ["H", 0.3333, 1.0, 0.2664], ["H", 0.1667, 0.1667, 0.2664], ["H", 0.3333, 0.5, 0.2664], ["H", 0.5, 0.8333, 0.2664], ["H", 0.6667, 0.6667, 0.2664], ["H", 0.6667, 0.1667, 0.2664], ["H", 0.8333, 0.5, 0.2664], ["H", 0.0, 0.8333, 0.2664], ["H", 1.0, 0.3333, 0.2664], ["Zr", 0.2165, 0.6695, 0.7591], ["Zr", 0.6766, 0.6922, 0.8085], ["Si", 0.3645, 0.44, 0.9288], ["O", 0.719, 0.4549, 0.8892], ["O", 0.9959, 0.5986, 0.8872], ["Si", 0.2532, 0.026, 0.6824], ["O", 0.8676, 0.2758, 0.7945], ["O", 0.9937, 0.5087, 0.9589], ["Si", 0.8665, 0.341, 0.6728], ["O", 0.7095, 0.8307, 0.9628], ["O", 0.5384, 0.8162, 0.7065], ["O", 0.5708, 0.512, 0.7846], ["O", 0.9673, 0.0888, 0.8557], ["O", 0.143, 0.794, 0.78], ["O", 0.0052, 0.5367, 0.7616], ["O", 0.1429, 0.8257, 0.9563], ["O", 0.1269, 0.0246, 0.7011], ["O", 0.3776, 0.6863, 0.6605], ["O", 0.653, 0.1184, 0.7406], ["O", 0.3869, 0.7859, 0.7962], ["O", 0.5205, 0.0215, 0.9625], ["Zr", 0.9358, 0.6866, 0.7668], ["O", 0.0681, 0.0788, 0.7643], ["O", 0.8448, 0.6416, 0.8059], ["O", 0.8497, 0.6717, 0.6623], ["O", 0.4799, 0.4332, 0.9073], ["O", 0.8544, 0.8282, 0.7695], ["O", 0.7361, 0.3446, 0.6574], ["O", 0.8214, 0.8169, 0.8463], ["O", 0.986, 0.2554, 0.7238], ["O", 0.3001, 0.3265, 0.8536], ["Zr", 0.0463, 0.1727, 0.6921], ["Zr", 0.3171, 0.9431, 0.8027], ["O", 0.1123, 0.2791, 0.8088], ["Zr", 0.8542, 0.2716, 0.7488], ["O", 0.3243, 0.6771, 0.9649], ["Zr", 0.6055, 0.355, 0.9218], ["Zr", 0.1992, 0.1739, 0.7958], ["O", 0.3199, 0.166, 0.6605], ["Zr", 0.4934, 0.3807, 0.8628], ["O", 0.297, 0.9408, 0.8972], ["Zr", 0.92, 0.8477, 0.6911], ["O", 0.1863, 0.8838, 0.6633], ["O", 0.1472, 0.3418, 0.6609], ["Si", 0.6086, 0.8261, 0.9001], ["O", 0.6501, 0.5446, 0.8433], ["Si", 0.6056, 0.4245, 0.7621], ["O", 0.7521, 0.5284, 0.7448], ["O", 0.8034, 0.1594, 0.9598], ["O", 0.235, 0.6263, 0.8424], ["Si", 0.3517, 0.7015, 0.931], ["O", 0.2082, 0.3144, 0.9217], ["O", 0.5221, 0.2298, 0.8418], ["Si", 0.3452, 0.6458, 0.8159], ["Si", 0.9054, 0.9819, 0.755], ["Si", 0.66, 0.1483, 0.9489], ["O", 0.6643, 0.2988, 0.9611], ["Zr", 0.2002, 0.7496, 0.8721], ["O", 0.7206, 0.7125, 0.7083], ["Zr", 0.026, 0.9358, 0.8599], ["O", 0.3858, 0.9099, 0.753], ["O", 0.0469, 0.3628, 0.8618], ["O", 0.8235, 0.6398, 0.9521], ["O", 0.7725, 0.9577, 0.9003], ["O", 0.6448, 0.7048, 0.9073], ["Si", 0.5815, 0.7054, 0.7218], ["Zr", 0.1861, 0.0044, 0.9292], ["Zr", 0.8216, 0.8204, 0.9315], ["O", 0.3634, 0.5753, 0.9162], ["O", 0.0103, 0.9839, 0.9549], ["Zr", 0.2831, 0.5079, 0.6899], ["O", 0.9704, 0.005, 0.6593], ["O", 0.436, 0.4572, 0.6615], ["O", 0.224, 0.5377, 0.7917], ["O", 0.8613, 0.4324, 0.8343], ["O", 0.6384, 0.1699, 0.914], ["Zr", 0.6886, 0.2481, 0.8174], ["O", 0.4705, 0.6212, 0.823], ["O", 0.6788, 0.89, 0.8095], ["O", 0.4559, 0.5477, 0.7145], ["O", 0.161, 0.0225, 0.8238], ["O", 0.6425, 0.3086, 0.776], ["O", 0.5036, 0.9638, 0.6607], ["O", 0.4285, 0.4469, 0.9612], ["O", 0.4534, 0.2147, 0.8942], ["Zr", 0.4909, 0.0712, 0.8762], ["O", 0.8509, 0.376, 0.7076], ["Zr", 0.0443, 0.4074, 0.8207], ["O", 0.322, 0.1411, 0.9568], ["Zr", 0.132, 0.2586, 0.8793], ["O", 0.0024, 0.4874, 0.6615], ["O", 0.4682, 0.3197, 0.7425], ["Zr", 0.7539, 0.9764, 0.8503], ["O", 0.6845, 0.1195, 0.8507], ["O", 0.8116, 0.0508, 0.7643], ["O", 0.8675, 0.198, 0.6639], ["O", 0.3544, 0.9232, 0.8452], ["O", 0.2372, 0.3124, 0.7086], ["Si", 0.5235, 0.8357, 0.6714], ["Zr", 0.009, 0.648, 0.9314], ["O", 0.5582, 0.8475, 0.8679], ["Zr", 0.4236, 0.3287, 0.6956], ["O", 0.6588, 0.8378, 0.6575], ["Zr", 0.4741, 0.1222, 0.7468], ["O", 0.5815, 0.7496, 0.7563], ["O", 0.9676, 0.7298, 0.7187], ["O", 0.229, 0.6013, 0.7198], ["O", 0.6183, 0.3933, 0.6975], ["O", 0.3465, 0.1161, 0.7813], ["O", 0.9881, 0.8256, 0.9061], ["O", 0.0556, 0.7712, 0.8478], ["O", 0.3829, 0.0953, 0.706], ["O", 0.4973, 0.8391, 0.9216], ["Zr", 0.8073, 0.5391, 0.6991], ["O", 0.5447, 0.0587, 0.7966], ["Zr", 0.8543, 0.5885, 0.8534], ["Zr", 0.5943, 0.9327, 0.7712], ["O", 0.8966, 0.9825, 0.7187], ["O", 0.1441, 0.0811, 0.8911], ["O", 0.2159, 0.6907, 0.9148]]}, "definitions": "The barrier for holes is the channel's valence edge less the insulator's, and that for electrons is the insulator's conduction edge less the channel's. By our own rule, the glass's valence edge passes over one filled level for every 20 anions, which in oxides usually puts it 0.2 to 0.7 eV under the highest, and with nitrogen can put it further. Its conduction edge passes over up to as many empty levels that are spread over fewer than ten atoms.", "run_times": ["r²SCAN and HSE06 on the channel's crystal (4 atoms): 11 s on 16 vCPUs (Intel Xeon).", "melt, quench and vibrations of the glass with PET-MAD, 6 runs (102 atoms): 1,764 to 1,959 s each on 4 vCPUs (AMD EPYC).", "r²SCAN relaxation of the glass in the DFT code, 6 runs (102 atoms): 129 to 312 s each on 16 vCPUs (AMD EPYC, Intel Xeon).", "levels of the glass in the DFT code, once with HSE06 and twice with dielectric-dependent PBE0, 6 runs (102 atoms): 191 to 314 s each on 16 vCPUs (AMD EPYC, Intel Xeon).", "melt and quench of the insulator on the channel with PET-MAD, 10 runs (288 atoms): 679 to 1,667 s each on 16 vCPUs (AMD EPYC, Intel Xeon).", "r²SCAN relaxation of the stack in the DFT code, 10 runs (378 atoms): 365 to 804 s each on 16 vCPUs (AMD EPYC, Intel Xeon)."]}